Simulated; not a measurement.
{"formula": "Sc3Pd2Pt", "space_group": "P-3m1", "property": "optical response and colour of a metal", "method": {"name": "r²SCAN", "program": "dft", "known_error": "In our tests on 21 metals, its reflectance near 633 nm missed the measured one by 4 percentage points in the median, but by 19 to 28 in copper, TiN and AuAl₂, and in an earlier test by 38 in VN."}, "notes": ["The spectrum is that of independent particles, without local fields or spin–orbit coupling. The free electrons' damping isn't calculated, but taken as 0.1 eV. The transitions between bands are smeared by 0.1 eV, and their lifetimes, which would smooth peaks and dips, are left out.", "A reflectance is a flat surface's at normal incidence, and the colour is that of its mirror reflection in daylight. They and ε are means over polarisations. The film is free-standing and has that mean ε, and the sunlight is AM1.5G. The sphere is far smaller than the wavelength, and a value for a range is a mean over photon energy. The dip is the lowest clear local minimum from 390 to 750 nm, and its place is only rough.", "The lowest plasmon is taken as the first energy at which ε₁ rises through zero with an ε₂ under 2, or under 5 if that zero is sharp. The strongest peak of energy loss can lie far higher. Over 8 eV ε₁ often grazes zero, so the plasmon can be many eV wide, and another zero could have counted. Its energy hasn't been tested against measurement."], "values": {"unscreened_plasma_energy_of_free_electrons_eV": 5.42, "least_unscreened_plasma_energy_over_polarisations_eV": 5.33, "polarisation_of_plasmon_and_onset": "none, as they are those of the mean ε", "lowest_plasmon_eV": 10.88, "interband_onset_eV": null, "reflectance_percent": {"450 nm": 19, "550 nm": 42, "633 nm": 60, "650 nm": 63}, "permittivity_at_633_nm": {"ε1": -5.5, "ε2": 6.0}, "dip_in_reflectance": {"wavelength_nm": 440, "reflectance_percent": 18}, "interband_ε2": {"0.5 eV": 46, "0.75 eV": 19, "1 eV": 11, "1.25 eV": 10, "1.5 eV": 8.2, "2 eV": 5.4, "3 eV": 3.7, "5 eV": 15}, "plasmonic_quality_−ε1/ε2_at_633_nm": 0.92, "colour_CIELAB": {"L*": 73, "a*": 4, "b*": 31, "C*": 31}, "sunlight_absorbed_by_an_opaque_piece_percent": 37, "daylight_through_a_10_nm_film_percent": 57, "width_of_hyperbolic_range_eV": 0.0, "absorption_of_a_small_sphere_in_water_um2_per_um3": {"400 to 700 nm": 32, "700 to 1350 nm": 6.1}, "mean_interband_ε2_from_800_to_2500_nm": 15}, "structure": {"cell": {"a": 4.651, "c": 11.393}, "sites": [["Sc", "2c", 0, 0, 0.2489], ["Sc", "2d", "1/3", "2/3", 0.0836], ["Sc", "2d", "1/3", "2/3", 0.5847], ["Pd", "1a", 0, 0, 0], ["Pd", "1b", 0, 0, 0.5], ["Pd", "2d", "1/3", "2/3", 0.3354], ["Pt", "2d", "1/3", "2/3", 0.8351]], "relaxed_in": "r²SCAN", "starting_structure": "a calculated one from the Alexandria database"}, "ground_state": {"method": "r²SCAN", "program": "dft", "energy_above_hull_meV_per_atom": 0, "magnetic_order": "none"}, "notes_on_the_results": {"notes": ["The free electrons' plasma energy is 5.42 eV (5.5 across c and 5.3 along c). The mean ε₁ first rises through zero at 2.59 eV, but with an ε₂ of 4.0 that is too damped to count as a plasmon. With such a loss a zero counts only if its width is under a fifth of its energy, and this one's width is 0.79 eV. The lowest zero that is sharp, or has little loss, is the plasmon at 10.88 eV.", "Up to 8 eV, the mean ε₂ of the transitions between bands has a local peak of 19 at 4.8 eV. It is already over 1 at 0.3 eV, the lowest energy that is looked at, so no onset is given. A clear window, in which it stays under 1 just above the plasmon, is looked for only where the plasmon lies under 5 eV.", "Between 0.5 and 5 eV, a small sphere of it in water absorbs with its most prominent peak at 2.48 eV, where its cross-section for each volume is 44 μm² per μm³ and ε is −1.2 + 4.8i. The sphere's plasmon needs ε₁ near −3.5 and a small ε₂."]}, "run_times": {"this_property": ["r²SCAN single point with independent-particle optics (12 atoms, 400 k-points, 212 bands, k·p interpolation between the k-points): 3.2 min on 4 vCPUs (AMD EPYC)."]}}